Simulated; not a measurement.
{"formula": "K2Te", "space_group": "Fm-3m", "property": "an insulator's quasiparticle gap, as photoemission measures it", "method": {"name": "G₀W₀, starting from the crystal as relaxed in r²SCAN+rVV10", "program": "dft", "settings": {"start": "HSE06"}, "as_run": ["G₀W₀ from HSE06, by the DFT code, on the structure that r²SCAN+rVV10 relaxed in the DFT code, with the screening's full dependence on frequency and without spin–orbit coupling or phonons."], "by_quantity": ["band gap, least direct gap: G₀W₀ from HSE06"], "in_general": "One step of many-body perturbation theory corrects a starting functional's band edges for screened exchange and correlation. Excitons, phonons and spin–orbit coupling, which usually lower absorption edges, are left out. Started from r²SCAN it averaged 0.1 eV above 24 simple solids' measured gaps, and started from HSE06 0.3, scattering by 0.2. From r²SCAN, shallow filled d levels left gaps too narrow, by 1.4 eV in CuCl and 0.5 in ZnO, probably partly because our basis is incomplete. The DFT code calculates the quasiparticle levels. Our own scripts extrapolate them in plane waves and k-points, interpolate the corrections onto the crystal's denser bands, and for heavy atoms may estimate spin–orbit coupling from its effect in r²SCAN."}, "notes": ["G₀W₀ from HSE06, by the DFT code, on the structure that r²SCAN+rVV10 relaxed in the DFT code, with the screening's full dependence on frequency and without spin–orbit coupling or phonons."], "values": {"band_gap_by_G₀W₀_from_HSE06_in_eV": 4.21, "least_direct_gap_by_G₀W₀_from_HSE06_in_eV": 4.25, "excess_of_the_least_direct_gap_over_the_band_gap_by_G₀W₀_from_HSE06_in_eV": 0.04}, "structure": {"cell": {"a": 8.12}, "sites": [["K", "8c", 0.25, 0.25, 0.25], ["Te", "4a", 0, 0, 0]], "relaxed_in": "r²SCAN+rVV10", "starting_structure": "a measured one from the Crystallography Open Database"}, "notes_on_the_results": {"notes": ["Band gap by G₀W₀: 4.21 eV, indirect, from L to Γ. The least direct gap is 4.25 eV, at Γ. Other k-points, in another valley or along a flat band, lie so near an edge in energy that whether the gap is direct is too close to tell. Taken at face value, the valence band is about as high at a point near k = (0.5, 0.5, 0) as at L. Here k is in the reciprocal axes of the conventional cell.", "In HSE06, G₀W₀'s two edge states lie 3.00 eV apart. With bare exact exchange in place of HSE06's exchange and correlation they would lie 7.9 eV apart, so screening takes back 3.7 eV. The quasiparticles' weights Z are 0.79 at the top and 0.84 at the bottom.", "Convergence: 64 k-points, with the screening and the empty bands cut off at 100 eV, give an unconverged 4.05 eV. Extrapolating the mesh, from 16 and 64 points, changes that by +0.01 eV. Extrapolating the basis, by runs with harder PAW files and cutoffs of up to 400 eV on a coarser mesh, from r²SCAN, and by a remainder that is fitted to higher cutoffs in small cells, changes it by +0.15 eV. The numerical error is about ±0.05 eV, mostly from the basis.", "Spin–orbit coupling narrows r²SCAN's gap by 0.20 eV."], "on_the_method": {"caveats": ["The numerical error is about ±0.05 eV, mostly from the basis."], "uncertainty_of_the_calculation": {"band gap": "0.05 eV"}}}, "run_times": {"this_calculation": ["G₀W₀@HSE06 quasiparticle energies with their ground state, 2 runs (3 atoms, 321 bands, 100 eV screening cutoff): 9 s (16 k-points) and 21 s (4×4×4 k-mesh) on 4 vCPUs (Intel Xeon).", "G₀W₀@r²SCAN quasiparticle energies with their ground state, 3 runs (3 atoms, 4 k-points): from 5 s (321 bands, 100 eV screening cutoff) to 17 s (1,291 bands, 260 eV screening cutoff) on 4 vCPUs (AMD EPYC), summing to 30 s.", "G₀W₀@r²SCAN quasiparticle energies with their ground state (3 atoms, 4 k-points, 2,448 bands, 400 eV screening cutoff): 13 s on 16 vCPUs (AMD EPYC).", "r²SCAN+rVV10 single point with band energies (3 atoms, 4×4×4 k-mesh, bands at 4 k-points): 4 s on 4 vCPUs (AMD EPYC).", "r²SCAN single point, 2 runs (3 atoms): 4 s (4×4×4 k-mesh) and 4 s (7×7×7 k-mesh) on 4 vCPUs (AMD EPYC).", "r²SCAN single point with band energies, 2 runs (3 atoms, 4×4×4 k-mesh): 3 s (bands at 12 k-points) and 4 s (bands at 33 k-points) on 4 vCPUs (AMD EPYC).", "r²SCAN+SOC single point with band energies (3 atoms, 4×4×4 k-mesh, with a search for the band edges over many further k-points): 6 s on 16 vCPUs (Intel Xeon).", "Together these used 10 vCPU-minutes."]}}